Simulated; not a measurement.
{"material": "amorphous Ge₂₀Te₆₇S₁₃", "family": "selector and phase-change alloys", "design": {"base": "Te", "second": "S", "second_percent": 13, "third": "Ge", "third_percent": 20, "fourth": null, "fourth_percent": 0}, "nominal_atomic_percent": {"Ge": 20.0, "S": 13.0, "Te": 67.0}, "method": "One cell of this glass, which learned potentials quenched from the melt and DFT then relaxed. One cell's values scatter about the glass's. The melts were cooled under a load, which was chosen to bring six trial glasses near their measured densities. So fast a quench leaves more disorder than a real glass has, and the composition may really crystallise or unmix. VASP then calculated the cells in r²SCAN+rVV10 at one k-point, without spin. A cell counts as relaxed if no force is over 0.15 eV/Å. A learned potential proposes how the ions follow a strain or a field, and directions in which it slides are pinned. That can leave one cell's modulus a fifth too high. The moduli are Voigt's averages, an upper bound. Neighbours are counted within 0.4 Å of the sum of their covalent radii but not across four-membered rings, and their means are over the atoms. The mean bond length averages each kind of bond's median. The formation energy is from the elements' crystals and molecules, whose runs had their own cutoff and k-meshes, with no correction. The electrons' responses are plain r²SCAN's. The spectrum is of independent electrons on a finer mesh, with the empty bands raised by HSE06's shift. Tauc's line is fitted where α is 100,000 to 400,000 per cm. The index is at 1550 nm, from that spectrum alone. The index leaves out the defects' absorption, below the Tauc gap or under 0.25 eV in r²SCAN. A nearly gapless cell's index can be a fifth from the others'.", "check_against_measurements": {"summary": "Against measurements on chalcogenide films and glasses, this method's mean error, and its root-mean-square error in a change, were: density 3% low and 4% (32 cases, and 1 with no value); Young's modulus 14% low and 20% (32 cases); index 7% high and 11% (18 cases); dielectric constant κ 4% high and 24% (8 cases, and 2 with no value); Tauc gap 22% low and 29% (27 cases). Over amorphous materials of all sorts, they were 1% high and 2% for 50 bond lengths, and 1% high and 13% for 53 coordination numbers. Between like materials the Tauc gap did no better than predicting no change. There were too few cases to judge dielectric constant κ. No formation energy or thermal conductivity was compared.", "properties": {"density": {"bar": "met", "least_change_taken_as_resolved": "10%"}, "Young's modulus": {"bar": "missed, with an error in a change of 20%, against a bar of 13% and 44% for predicting no change", "least_change_taken_as_resolved": "22%"}, "refractive index": {"bar": "missed, with an error in a change of 11%, against a bar of 3.5% and 22% for predicting no change", "least_change_taken_as_resolved": "13%"}, "mean bond length": {"bar": "missed, with an error in a change of 2.7% among films, against a bar of 2% and 22% for predicting no change", "least_change_taken_as_resolved": "4%"}, "mean coordination number": {"bar": "missed, with an error in a change of 13% (15% among films), against a bar of 10% and 69% for predicting no change", "least_change_taken_as_resolved": "17%"}}, "failed": {"Tauc gap, between like materials": "an error in a change of 29%, against a bar of 9% and 24% for predicting no change"}}, "atoms_in_the_cell": {"Ge": 20, "S": 13, "Te": 67}, "density_g_per_cm3": 5.068, "youngs_modulus_gpa": 19.438, "mean_coordination": 2.56, "mean_bond_length_angstrom": 2.638, "formation_energy_ev_per_atom": 0.016, "refractive_index": 4.04, "tauc_gap_ev": 0.743, "bulk_modulus_gpa": 16.085, "shear_modulus_gpa": 7.484, "electronic_dielectric_constant": 13.669, "hse06_gap_between_levels_at_gamma_ev": 0.918, "failures": [], "structure_from_the_learned_potential": {"cubic_cell_side_angstrom": 14.908, "positions_angstrom": {"Ge": [[1.693, 2.309, 11.213], [12.269, 14.246, 6.53], [5.807, 8.939, 12.187], [4.429, 14.547, 4.4], [13.149, 12.985, 9.816], [8.572, 6.106, 2.469], [12.721, 0.293, 2.879], [8.869, 12.15, 1.888], [2.381, 8.262, 13.191], [4.567, 2.216, 13.081], [3.173, 14.217, 11.634], [10.127, 8.666, 0.29], [12.966, 8.764, 7.997], [0.279, 11.962, 7.187], [1.324, 6.481, 10.206], [7.836, 5.744, 14.322], [7.035, 12.333, 11.46], [3.186, 11.55, 12.785], [11.374, 6.466, 4.993], [10.427, 3.072, 3.537]], "S": [[1.46, 10.196, 12.553], [2.335, 2.087, 13.361], [1.645, 0.229, 10.342], [12.871, 14.864, 8.605], [5.123, 0.306, 11.999], [10.658, 1.157, 2.363], [4.071, 7.591, 11.888], [3.815, 12.274, 10.746], [0.838, 6.824, 12.538], [8.457, 3.908, 2.799], [0.183, 11.918, 9.438], [2.373, 13.467, 13.588], [9.867, 6.336, 0.506]], "Te": [[7.816, 7.257, 12.212], [12.766, 11.702, 6.257], [9.857, 12.13, 11.892], [14.362, 1.318, 1.149], [1.636, 9.939, 6.212], [0.682, 10.672, 3.576], [7.245, 11.703, 5.633], [11.032, 11.488, 9.39], [6.257, 6.52, 1.334], [8.354, 14.518, 14.123], [3.127, 8.436, 0.782], [7.774, 1.095, 10.495], [1.527, 14.09, 6.294], [12.146, 9.004, 1.902], [14.226, 3.273, 11.009], [4.127, 7.294, 8.18], [2.089, 4.526, 0.487], [13.072, 10.116, 12.952], [13.563, 6.484, 9.473], [12.324, 4.795, 3.219], [5.207, 4.202, 11.605], [5.255, 10.669, 14.101], [3.318, 3.59, 9.642], [10.02, 2.531, 6.079], [7.935, 9.813, 1.139], [4.666, 5.752, 4.478], [1.446, 6.643, 2.117], [6.776, 10.015, 10.035], [3.837, 12.753, 7.221], [6.862, 0.696, 3.55], [4.852, 8.685, 4.117], [9.76, 11.71, 4.365], [5.069, 0.195, 8.006], [13.465, 7.935, 5.444], [10.019, 2.214, 9.324], [0.381, 2.587, 8.118], [10.406, 4.696, 12.294], [6.82, 5.373, 6.205], [12.628, 12.593, 2.577], [3.235, 3.045, 2.575], [10.394, 5.605, 7.268], [6.755, 13.696, 1.362], [10.811, 13.113, 0.444], [5.794, 9.076, 6.763], [9.811, 14.636, 5.717], [1.021, 3.86, 4.183], [10.322, 8.249, 8.113], [2.174, 8.986, 9.176], [13.769, 0.988, 5.178], [3.767, 1.948, 6.042], [2.548, 11.965, 1.996], [8.835, 4.59, 10.061], [13.335, 13.94, 12.213], [13.808, 4.445, 13.601], [5.743, 2.297, 0.442], [2.673, 14.799, 2.319], [8.234, 3.21, 13.885], [5.154, 11.662, 3.661], [10.74, 14.827, 11.791], [9.355, 7.916, 4.113], [14.349, 5.003, 7.197], [10.629, 8.86, 12.611], [12.24, 2.51, 14.68], [13.911, 8.277, 14.8], [2.327, 5.653, 6.086], [6.638, 2.536, 6.194], [7.54, 13.591, 9.129]]}}, "structure_relaxed_by_dft": {"cubic_cell_side_angstrom": 15.057, "positions_angstrom": {"Ge": [[1.856, 2.308, 11.191], [12.433, 14.437, 6.641], [5.806, 8.982, 12.286], [4.478, 0.24, 4.54], [13.349, 13.12, 9.882], [8.529, 6.225, 2.555], [12.652, 0.428, 2.941], [9.008, 12.286, 1.987], [2.301, 8.329, 13.216], [4.596, 2.176, 13.266], [3.273, 14.35, 11.667], [10.203, 8.721, 0.305], [13.17, 8.895, 7.967], [0.319, 12.008, 7.243], [1.377, 6.589, 10.203], [7.794, 5.758, 14.523], [7.218, 12.388, 11.557], [3.239, 11.632, 12.768], [11.356, 6.562, 5.046], [10.401, 3.148, 3.679]], "S": [[1.476, 10.319, 12.561], [2.339, 1.996, 13.372], [1.774, 0.223, 10.322], [13.189, 15.024, 8.683], [5.198, 0.325, 12.093], [10.587, 1.298, 2.413], [4.056, 7.642, 11.975], [3.936, 12.417, 10.758], [0.654, 7.066, 12.444], [8.424, 4.029, 2.975], [0.218, 12.008, 9.504], [2.454, 13.56, 13.601], [9.806, 6.394, 0.59]], "Te": [[7.81, 7.287, 12.38], [12.864, 11.848, 6.43], [10.05, 12.064, 11.98], [14.464, 1.684, 1.526], [1.565, 9.901, 6.277], [0.629, 10.573, 3.632], [7.357, 11.695, 5.756], [11.173, 11.732, 9.326], [6.22, 6.616, 1.384], [8.174, 14.659, 14.387], [2.957, 8.267, 0.677], [7.94, 1.028, 10.642], [1.413, 14.138, 6.116], [12.253, 9.147, 1.872], [14.592, 3.363, 10.817], [4.254, 7.39, 8.252], [1.504, 4.347, 0.258], [13.112, 10.197, 13.078], [13.802, 6.545, 9.347], [12.346, 4.82, 3.368], [5.279, 4.247, 11.923], [5.237, 10.708, 14.186], [3.639, 3.604, 9.79], [10.114, 2.561, 6.266], [8.043, 9.977, 1.125], [4.855, 5.697, 4.523], [1.17, 6.494, 1.938], [6.848, 10.058, 10.162], [4.166, 13.259, 6.362], [6.976, 0.654, 3.796], [4.924, 8.709, 4.114], [9.864, 11.866, 4.501], [5.164, 0.166, 8.19], [13.481, 8.017, 5.388], [10.302, 2.102, 9.622], [0.4, 2.699, 8.091], [10.541, 4.449, 12.877], [6.931, 5.406, 6.34], [12.627, 12.886, 2.594], [3.391, 3.047, 2.637], [10.582, 5.732, 7.414], [6.769, 13.771, 1.517], [10.808, 13.396, 0.437], [5.893, 9.199, 6.709], [9.949, 14.81, 5.881], [1.174, 3.886, 4.323], [10.518, 8.383, 8.245], [2.261, 9.072, 9.201], [13.8, 1.075, 5.218], [3.889, 2.136, 6.363], [2.466, 12.081, 2.206], [9.369, 4.572, 10.37], [13.543, 14.035, 12.295], [14.219, 4.523, 13.633], [5.627, 2.324, 0.541], [2.708, 0.188, 2.59], [8.28, 3.195, 14.235], [4.871, 11.624, 3.622], [10.893, 14.783, 12.035], [9.333, 8.022, 4.195], [14.53, 5.115, 7.045], [10.753, 8.772, 12.767], [12.629, 2.429, 14.62], [14.027, 8.413, 14.939], [2.499, 5.729, 6.122], [6.826, 2.594, 6.497], [7.642, 13.715, 9.196]]}}, "run_times": ["melt and quench on a learned NEP in LAMMPS, and an anneal on PET-MAD-S 1.6, 6 runs (100 atoms): 1,274 to 1,380 s each on 4 vCPUs (AMD EPYC).", "r²SCAN+rVV10 relaxation in VASP, 6 runs (100 atoms): 1,036 to 2,073 s each on 16 vCPUs (AMD EPYC, Intel Xeon).", "r²SCAN response to a field in VASP, 2 runs (100 atoms): 2,952 to 6,886 s each on 16 vCPUs (AMD EPYC).", "r²SCAN+rVV10 elastic constants in VASP, 6 runs (100 atoms): 1,084 to 1,843 s each on 16 vCPUs (AMD EPYC, Intel Xeon).", "HSE06 levels in VASP, 4 runs (100 atoms): 237 to 325 s each on 16 vCPUs (AMD EPYC, Intel Xeon).", "r²SCAN optical spectrum in VASP, 4 runs (100 atoms): 706 to 989 s each on 16 vCPUs (AMD EPYC).", "r²SCAN response to a field in VASP, with no result, 2 runs: 119 to 6,961 s each on 16 vCPUs (AMD EPYC, Intel Xeon).", "r²SCAN+rVV10 force constants in VASP (100 atoms): 766 s on 16 vCPUs (Intel Xeon)."]}